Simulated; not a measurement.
{"formula": "Ru2FeGa", "space_group": "P4/mmm", "property": "plasma frequency and Fermi velocity", "method": {"name": "r²SCAN", "program": "The DFT code and BoltzTraP2 26.3.1", "known_error": "In our tests on 28 metals, its plasma frequencies missed the measured ones by 13% in the median and were mostly too high, most of all in the magnets Fe and FeSn, at 1.7 and 2.6 times the measured."}, "notes": ["BoltzTraP2 interpolated the bands from 654 irreducible k-points. The sums over the Fermi surface are at 300 K, without spin–orbit coupling. The plasma frequency is Drude's, unscreened. All electrons are taken to have one mean free path λ, which isn't calculated. Correlations that make electrons heavier are left out.", "These are the figures of the magnetic order that is given, and can change much with that order.", "The remaining notes are on the crystal's structure and ground state.", "r²SCAN puts the magnetic metals Cr, Fe and Co too low in energy beside many of their compounds, so one that has been made can seem unstable, most of all where that element is among its competing phases.", "r²SCAN can give a metal moments that are too large, or that the real one lacks, and can choose the wrong order."], "values": {"plasma_frequency_eV": 3.13, "rms_fermi_velocity_1e5_m_per_s": 2.48, "resistivity_times_mean_free_path_1e-16_ohm_m2": 14.3, "lowest_plasma_frequency_eV": 2.54, "highest_plasma_frequency_eV": 3.39, "resistivity_times_mean_free_path_along_best_axis_1e-16_ohm_m2": 12.3, "resistivity_times_mean_free_path_along_worst_axis_1e-16_ohm_m2": 21.3}, "structure": {"cell": {"a": 4.2, "c": 2.984}, "sites": [["Ru", "2e", 0, 0.5, 0.5], ["Fe", "1a", 0, 0, 0], ["Ga", "1c", 0.5, 0.5, 0]], "relaxed_in": "r²SCAN", "starting_structure": "a calculated one from the Alexandria database"}, "ground_state": {"method": "r²SCAN", "program": "dft", "energy_above_hull_meV_per_atom": 32, "magnetic_order": "antiferromagnetic"}, "notes_on_the_results": {"notes": ["The plasma frequency is 3.39 eV in the ab plane and 2.54 along c, with a root mean square of 3.13. On their own k-mesh, these sums have 0.80 states per eV and atom at the Fermi level.", "The resistivity times λ is 12.3 × 10⁻¹⁶ Ω m² in the ab plane and 21.3 along c, with a harmonic mean of 14.3.", "The remaining notes are on the crystal's structure and ground state.", "The crystal lies 32 meV per atom above another structure of this formula, one from the Materials Project in space group Fm-3m."]}, "run_times": {"this_property": ["r²SCAN single point with band energies, 8 runs (16 atoms, 1,024 k-points, spin-polarised): from 57 s (bands at 50 k-points) to 3.0 min (bands at 320 k-points) on 16 vCPUs (Intel Xeon), summing to 15 min.", "BoltzTraP2, band interpolation and Boltzmann transport, 4 runs (16 atoms, 26 bands): from 5 s (50 irreducible k-points) to 9 s (654 irreducible k-points) on 4 vCPUs (Intel Xeon), summing to 26 s.", "Together these used 4.0 vCPU-hours."]}}